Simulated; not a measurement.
{"formula": "KNa2TlCl4", "space_group": "P2/m", "property": "orbital make-up of the electronic states", "method": {"name": "r²SCAN+rVV10, with Löwdin's projections of the states", "program": "our DFT code", "known_error": "In our tests on 61 crystals, our DFT code and VASP agreed within 0.05 eV on a centre and 1 point on a share nine times in ten, but another choice of orbitals often changes a share by 10 to 60% of itself, and typically moves a centre by 0.1 eV, or by 0.3 for an early metal's d and 0.7 for a metal's p."}, "notes": ["Our DFT code projects the states on free atoms' orbitals, made orthogonal by Löwdin's method, and our own script averages over energy, so counts and shares are approximate.", "A shell's centre is the mean energy of the middle 80% of its filled states, over all its element's atoms, and its marks are the means around their 10% and 90% points. Its count includes its share of the bonds, so a formally empty shell has one too.", "Energies are from the valence-band top, and states are counted down to −17 eV. A shell may have gaps between its marks, so its centre is a mean and needn't be a level. Weight in a distant band can pull a mark far out, and the centre too.", "The shares of the highest filled and the lowest empty state are means over any states that are degenerate with them. Those within 0.3 eV can differ, since a flatter band nearby can outweigh that state.", "The rest of the states lies in shells that aren't named, such as most elements' outer s, or in no orbital, as between the atoms. Most metals' empty p shells aren't projected on, so their neighbours' counts and shares take in part of that weight.", "These states are calculated without spin–orbit coupling, which would split Tl 6p.", "The remaining notes are on the crystal's structure and ground state.", "Without spin–orbit coupling, the gap in r²SCAN+rVV10 of a halide of Tl or Pb is typically about 10% too narrow.", "With spin–orbit coupling a gap in r²SCAN+rVV10 is usually too narrow, so it needn't be nearer the real one than the gap without."], "structure": {"cell": {"a": 7.165, "b": 4.131, "c": 7.454, "beta": 108.63}, "sites": [["K", "1a", 0, 0, 0], ["Na", "1f", 0, 0.5, 0.5], ["Na", "1g", 0.5, 0, 0.5], ["Tl", "1e", 0.5, 0.5, 0], ["Cl", "2m", 0.2335, 0, 0.7133], ["Cl", "2n", 0.2566, 0.5, 0.2819]], "relaxed_in": "r²SCAN+rVV10", "starting_structure": "a calculated one from the Alexandria database"}, "values": {"filled_shells": {"K 3p": {"electrons_per_atom": 6.0, "centre_eV": -12.13, "lower_mark_eV": -12.2, "upper_mark_eV": -12.0}, "Tl 6s": {"electrons_per_atom": 1.9, "centre_eV": -3.14, "lower_mark_eV": -4.6, "upper_mark_eV": -0.2}, "Tl 6p": {"electrons_per_atom": 0.8, "centre_eV": null, "lower_mark_eV": null, "upper_mark_eV": -1.7}, "Cl 3p": {"electrons_per_atom": 5.7, "centre_eV": -1.79, "lower_mark_eV": -2.6, "upper_mark_eV": -1.1}}, "shares_within_0.3_eV_of_the_valence_band_top_percent": {"Cl 3p": 68, "Tl 6s": 31, "the rest": 2}, "shares_within_0.3_eV_of_the_conduction_band_bottom_percent": {"Tl 6p": 75, "Cl 3p": 13, "the rest": 12}, "shares_of_the_highest_filled_state_percent": {"Cl 3p": 71, "Tl 6s": 28, "the rest": 1}, "shares_of_the_lowest_empty_state_percent": {"Tl 6p": 78, "Cl 3p": 12, "the rest": 10}}, "ground_state": {"method": "r²SCAN+rVV10", "program": "our DFT code", "energy_above_hull_meV_per_atom": 28, "magnetic_order": "none"}, "notes_on_the_results": {"notes": ["Part of Tl 6p lies far down, among the s bands, which pull its lower mark down to −14.0 eV, and can pull its centre too, which comes out at −4.43 eV, so neither is given as a value.", "The highest energy at which K 3p holds most of the states is −11.97 eV, and the next band begins 2.15 eV above that."]}, "run_times": {"this_property": ["Our DFT code, r²SCAN+rVV10 single point with density of states (8 atoms, 96 k-points, 896-point k-mesh for the density of states): 29 s on 16 vCPUs (Intel Xeon)."]}}